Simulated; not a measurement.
{"formula": "La", "space_group": "P6_3/mmc", "property": "relaxed structure and ground state", "method": {"name": "revPBE", "program": "dft", "in_general": "The crystal is relaxed with density functional theory in a plane-wave PAW code, using revPBE, a GGA functional, with spin. DFT starts from a learned potential's guess (PET-MAD or PET-OMat) where that lies near the starting structure, and from the starting structure too where the guess goes far. A few collinear magnetic orders are tried wherever a moment survives, and the relaxation keeps the starting symmetry unless such an order lowers it. All this is at 0 K, for perfectly ordered crystals, without zero-point energy, spin–orbit coupling, a Hubbard U or long-range dispersion forces."}, "notes": ["Formation energy: 0.000 eV per atom, from double hcp La (space group P6_3/mmc)."], "values": {"volume_Å3_per_atom": 38.55, "density_g_per_cm3": 5.98, "formation_energy_eV_per_atom": 0.0, "band_gap_eV": 0.0, "magnetic_order": "none"}, "structure": {"cell": {"a": 3.813, "c": 12.244}, "sites": [["La", "2a", 0, 0, 0], ["La", "2c", "1/3", "2/3", 0.25]], "relaxed_in": "revPBE", "starting_structure": "a measured one from the Crystallography Open Database", "before_relaxation": {"space_group": "P6_3/mmc", "cell": {"a": 3.77, "c": 12.159}, "sites": [["La", "2a", 0, 0, 0], ["La", "2c", "1/3", "2/3", 0.25]]}}, "measured": ["Measured at an unlisted temperature: a = 3.770 Å and c = 12.159 Å (Wyckoff, Crystal Structures, volume 1, 1963; COD 9008525). The relaxed volume is 3.0% larger."], "notes_on_the_results": {"notes": ["Relaxed La: space group P6_3/mmc, 4 atoms in the primitive cell, 38.55 Å³ per atom, 5.98 g/cm³", "Neighbours: La1 has 12 La (6 at 3.77 and 6 at 3.81 Å) [cuboctahedron]. La2 has 12 La (6 at 3.77 and 6 at 3.81 Å) [anticuboctahedron].", "Magnetism: no moments. No lower state came from starting with parallel spins.", "Band gap (revPBE): none, so it is a metal. The density of states at the Fermi level, averaged over about 0.1 eV, is 1.87 per eV per atom."]}, "run_times": {"this_calculation": ["revPBE single point, 3 runs (4 atoms): from 2 s (243 k-points, light settings) to 6 s (243 k-points, spin-polarised, light settings) on 4 vCPUs (AMD EPYC), summing to 11 s.", "revPBE relaxation, 2 runs (4 atoms): 14 s (400 k-points, 7 steps) and 22 s (1,734 k-points, 4 steps) on 4 vCPUs (AMD EPYC).", "revPBE single point with band energies (4 atoms, 400 k-points, bands at 152 k-points): 7 s on 4 vCPUs (AMD EPYC).", "Together these used 3.6 vCPU-minutes."]}}